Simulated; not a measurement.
{"formula": "Fe4GaSb12", "space_group": "Im-3", "property": "orbital make-up of the electronic states", "method": {"name": "r²SCAN, with Löwdin's projections of the states", "program": "our DFT code", "known_error": "In our tests on 61 crystals, our DFT code and VASP agreed within 0.05 eV on a centre and 1 point on a share nine times in ten, but another choice of orbitals often changes a share by 10 to 60% of itself, and typically moves a centre by 0.1 eV, or by 0.3 for an early metal's d and 0.7 for a metal's p."}, "notes": ["Our DFT code projects the states on free atoms' orbitals, made orthogonal by Löwdin's method, and our own script averages over energy, so counts and shares are approximate.", "A shell's centre is the mean energy of the middle 80% of its filled states, over all its element's atoms, and its marks are the means around their 10% and 90% points. Its count includes its share of the bonds, so a formally empty shell has one too.", "Energies are from the Fermi level, and states are counted down to −12 eV, or −17 for Ga 4s, Ga 4p, Sb 5s and Sb 5p. A shell may have gaps between its marks, so its centre is a mean and needn't be a level. Weight in a distant band can pull a mark far out, and the centre too.", "Densities of states are of both spins, and are converged to about 5%, except beside narrow peaks and in dips. Those at the Fermi level are averaged over about 0.1 eV, so beside a steep edge they take in its tail.", "The rest of the states lies in shells that aren't named, such as most elements' outer s, or in no orbital, as between the atoms. Most metals' empty p shells aren't projected on, so their neighbours' counts and shares take in part of that weight.", "These states are calculated without spin–orbit coupling, which would split Sb 5p.", "The remaining notes are on the crystal's structure and ground state.", "r²SCAN puts the magnetic metals Cr, Fe and Co too low in energy beside many of their compounds, so one that has been made can seem unstable, most of all where that element is among its competing phases.", "r²SCAN can give a metal moments that are too large, or that the real one lacks, and can choose the wrong order."], "structure": {"cell": {"a": 9.217}, "sites": [["Fe", "8c", 0.25, 0.25, 0.25], ["Ga", "2a", 0, 0, 0], ["Sb", "24g", 0, 0.158, 0.337]], "relaxed_in": "r²SCAN", "starting_structure": "a calculated one from the Alexandria database"}, "values": {"filled_shells": {"Fe 3d": {"electrons_per_atom": 7.0, "centre_eV": -1.95, "lower_mark_eV": -3.6, "upper_mark_eV": -0.5}, "Ga 4s": {"electrons_per_atom": 1.8, "centre_eV": -4.98, "lower_mark_eV": -7.3, "upper_mark_eV": -1.9}, "Ga 4p": {"electrons_per_atom": 1.3, "centre_eV": null, "lower_mark_eV": null, "upper_mark_eV": -0.6}, "Sb 5s": {"electrons_per_atom": 1.7, "centre_eV": -9.29, "lower_mark_eV": -11.6, "upper_mark_eV": -4.9}, "Sb 5p": {"electrons_per_atom": 3.3, "centre_eV": -3.1, "lower_mark_eV": -7.3, "upper_mark_eV": -0.9}}, "states_at_the_fermi_level_per_eV_per_atom": 0.25, "mean_states_per_eV_per_atom_in_ranges_from_the_fermi_level": {"−1.5 to 0 eV": 0.73, "−0.3 to 0 eV": 0.42, "0 to 0.3 eV": 0.24, "0 to 1.5 eV": 0.47}, "shares_at_the_fermi_level_percent": {"Fe 3d": 43, "Sb 5p": 38, "Ga 4p": 7, "Sb 5s": 6, "Ga 4s": 1, "the rest": 5}, "states_at_the_fermi_level_per_eV_per_atom_of_its_element": {"Fe 3d": 0.45, "Ga 4s": 0.038, "Ga 4p": 0.3, "Sb 5s": 0.02, "Sb 5p": 0.13}}, "ground_state": {"method": "r²SCAN", "program": "our DFT code", "energy_above_hull_meV_per_atom": 103, "magnetic_order": "antiferromagnetic"}, "notes_on_the_results": {"notes": ["Part of Ga 4p lies far down, among the s bands, which pull its lower mark down to −10.9 eV, and can pull its centre too, which comes out at −4.62 eV, so neither is given as a value.", "Within 1.5 eV of the Fermi level the density of states, per eV and atom and averaged over about 0.1 eV, is highest (1.34) at the lower end of that range. Within 1.5 eV of the Fermi level it is lowest (0.17) at +0.30 eV."]}, "run_times": {"this_property": ["Our DFT code, r²SCAN single point with density of states (34 atoms, 4×4×4 k-mesh, 7×7×7 k-mesh for the density of states, spin-polarised): 86 s on 16 vCPUs (AMD EPYC)."]}}